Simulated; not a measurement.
{"formula": "CuGe13Si17P", "space_group": "Pm", "property": "electric field gradients and quadrupole couplings", "method": {"name": "r²SCAN", "program": "dft", "known_error": "In our tests on 74 crystals, 83 quadrupole couplings of various elements lay typically 10% from the measured ones, and within 25% four times in five, though small ones can be far off."}, "notes": ["The gradients are for atoms at rest. Vzz is the tensor's principal value of largest size. A coupling is the size of eQVzz/h, for the isotope's tabulated quadrupole moment Q (Stone, IAEA, INDC(NDS)-0833, 2021). A site's number counts its element's sites in the structure's order."], "caution": "Some of these results are doubtful; see the notes after them.", "values": {"sites": {"Cu": {"Vzz_1e21_V_per_m2": 14.8, "asymmetry": 0.61, "Vzz_axis": "along c", "isotope": "63Cu", "quadrupole_coupling_size_MHz": 78.6, "highest_NQR_line_MHz": 41.7}, "Ge1": {"Vzz_1e21_V_per_m2": 2.43, "asymmetry": 0.18, "isotope": "73Ge", "quadrupole_coupling_size_MHz": 11.5, "highest_NQR_line_MHz": 1.91}, "Ge2": {"Vzz_1e21_V_per_m2": 3.75, "asymmetry": 0.13, "isotope": "73Ge", "quadrupole_coupling_size_MHz": 17.8, "highest_NQR_line_MHz": 2.96}, "Ge3": {"Vzz_1e21_V_per_m2": 2.03, "asymmetry": 0.58, "isotope": "73Ge", "quadrupole_coupling_size_MHz": 9.6, "highest_NQR_line_MHz": 1.56}, "Ge4": {"Vzz_1e21_V_per_m2": -1.52, "asymmetry": 0.83, "isotope": "73Ge", "quadrupole_coupling_size_MHz": 7.23, "highest_NQR_line_MHz": 1.13}, "Ge5": {"Vzz_1e21_V_per_m2": -1.78, "asymmetry": 0.93, "isotope": "73Ge", "quadrupole_coupling_size_MHz": 8.46, "highest_NQR_line_MHz": 1.31}, "Ge6": {"Vzz_1e21_V_per_m2": -1.89, "asymmetry": 0.87, "isotope": "73Ge", "quadrupole_coupling_size_MHz": 8.96, "highest_NQR_line_MHz": 1.4}, "Ge7": {"Vzz_1e21_V_per_m2": 5.05, "asymmetry": 0.07, "isotope": "73Ge", "quadrupole_coupling_size_MHz": 23.9, "highest_NQR_line_MHz": 3.98}, "Ge8": {"Vzz_1e21_V_per_m2": -2.1, "asymmetry": 0.27, "isotope": "73Ge", "quadrupole_coupling_size_MHz": 9.97, "highest_NQR_line_MHz": 1.65}, "Ge9": {"Vzz_1e21_V_per_m2": -2.14, "asymmetry": 0.45, "isotope": "73Ge", "quadrupole_coupling_size_MHz": 10.2, "highest_NQR_line_MHz": 1.67}, "Ge10": {"Vzz_1e21_V_per_m2": -2.34, "asymmetry": 0.04, "isotope": "73Ge", "quadrupole_coupling_size_MHz": 11.1, "highest_NQR_line_MHz": 1.85}, "Ge11": {"Vzz_1e21_V_per_m2": 2.13, "asymmetry": 0.22, "isotope": "73Ge", "quadrupole_coupling_size_MHz": 10.1, "highest_NQR_line_MHz": 1.68}, "Ge12": {"Vzz_1e21_V_per_m2": 2.07, "asymmetry": 0.02, "isotope": "73Ge", "quadrupole_coupling_size_MHz": 9.81, "highest_NQR_line_MHz": 1.64}, "Ge13": {"Vzz_1e21_V_per_m2": 1.9, "asymmetry": 0.08, "isotope": "73Ge", "quadrupole_coupling_size_MHz": 9.01, "highest_NQR_line_MHz": 1.5}, "Si1": {"Vzz_1e21_V_per_m2": 0.76, "asymmetry": 0.26}, "Si2": {"Vzz_1e21_V_per_m2": -0.83, "asymmetry": 0.04}, "Si3": {"Vzz_1e21_V_per_m2": 0.66, "asymmetry": 0.95}, "Si4": {"Vzz_1e21_V_per_m2": -0.74, "asymmetry": 0.3}, "Si5": {"Vzz_1e21_V_per_m2": 0.71, "asymmetry": 0.9}, "Si6": {"Vzz_1e21_V_per_m2": 2.94, "asymmetry": 0.24}, "Si7": {"Vzz_1e21_V_per_m2": 0.12, "asymmetry": 0.51}, "Si8": {"Vzz_1e21_V_per_m2": 0.84, "asymmetry": 0.47}, "Si9": {"Vzz_1e21_V_per_m2": 3.8, "asymmetry": 0.21}, "Si10": {"Vzz_1e21_V_per_m2": 1.17, "asymmetry": 0.06}, "Si11": {"Vzz_1e21_V_per_m2": -0.88, "asymmetry": 0.97}, "Si12": {"Vzz_1e21_V_per_m2": 0.75, "asymmetry": 0.69}, "Si13": {"Vzz_1e21_V_per_m2": -0.65, "asymmetry": 1.0}, "Si14": {"Vzz_1e21_V_per_m2": 0.69, "asymmetry": 0.88}, "Si15": {"Vzz_1e21_V_per_m2": -0.9, "asymmetry": 0.09}, "Si16": {"Vzz_1e21_V_per_m2": -0.98, "asymmetry": 0.19}, "Si17": {"Vzz_1e21_V_per_m2": 0.61, "asymmetry": 0.84}, "P": {"Vzz_1e21_V_per_m2": -6.53, "asymmetry": 0.75}}}, "structure": {"cell": {"a": 5.581, "b": 3.923, "c": 30.493, "beta": 90.1}, "sites": [["Cu", "1a", -0.0029, 0, 0.0001], ["Ge", "1a", 0.0455, 0, 0.6261], ["Ge", "1a", 0.0475, 0, 0.8853], ["Ge", "1a", 0.0515, 0, 0.1136], ["Ge", "1a", 0.2938, 0, 0.4346], ["Ge", "1a", 0.2968, 0, 0.6926], ["Ge", "1b", 0.5412, 0.5, 0.1818], ["Ge", "1b", 0.5416, 0.5, 0.9431], ["Ge", "1b", 0.555, 0.5, 0.4346], ["Ge", "1b", 0.5561, 0.5, 0.6909], ["Ge", "1b", 0.7931, 0.5, 0.1169], ["Ge", "1b", 0.8028, 0.5, 0.2462], ["Ge", "1b", 0.8053, 0.5, 0.5008], ["Ge", "1b", 0.8075, 0.5, 0.7569], ["Si", "1a", 0.0449, 0, 0.3697], ["Si", "1a", 0.0552, 0, 0.5003], ["Si", "1a", 0.0532, 0, 0.2443], ["Si", "1a", 0.0567, 0, 0.7581], ["Si", "1a", 0.293, 0, 0.1802], ["Si", "1a", 0.3026, 0, 0.9509], ["Si", "1a", 0.3017, 0, 0.3077], ["Si", "1a", 0.3051, 0, 0.5628], ["Si", "1a", 0.31, 0, 0.0487], ["Si", "1a", 0.3075, 0, 0.8209], ["Si", "1b", 0.5411, 0.5, 0.054], ["Si", "1b", 0.5458, 0.5, 0.5638], ["Si", "1b", 0.5445, 0.5, 0.3091], ["Si", "1b", 0.5483, 0.5, 0.8196], ["Si", "1b", 0.7961, 0.5, 0.626], ["Si", "1b", 0.7997, 0.5, 0.8811], ["Si", "1b", 0.8027, 0.5, 0.3703], ["P", "1b", 0.8106, 0.5, 0.0005]], "relaxed_in": "r²SCAN", "starting_structure": "a calculated one from the Open Quantum Materials Database"}, "ground_state": {"method": "r²SCAN", "program": "dft", "energy_above_hull_meV_per_atom": 47, "magnetic_order": "none"}, "notes_on_the_results": {"notes": ["By Löwdin's projections, Cu's d orbitals hold 9.66 electrons, and dxy + dx²−y² − (dxz + dyz)/2 − dz² is +0.03, with z along the axis of Vzz. These counts move charge from anions to cations, so they compare only between sites with like neighbours, and to about 0.03 electron. A positive imbalance makes Vzz more positive, but uneven p orbitals, which aren't counted, often outweigh it.", "At Ge1, Ge2, Ge3, Ge4, Ge5, Ge6, Ge7, Ge8, Ge9, Ge10, Ge11, Ge12, Ge13, Si1, Si2, Si3, Si4, Si5, Si6, Si7, Si8, Si9, Si10, Si11, Si12, Si13, Si14, Si15, Si16, Si17 and P, a coarser mesh of k-points may change the gradient by up to a quarter, or by 0.04 × 10²¹ V/m² where it is small.", "Where the asymmetry is near 1, Vzz's sign and axis say little."]}, "run_times": {"this_property": ["r²SCAN single point with electric field gradients, 2 runs (32 atoms): 45 s (80 k-points) and 85 s (160 k-points) on 16 vCPUs (AMD EPYC).", "r²SCAN single point (32 atoms, 140 k-points): 97 s on 16 vCPUs (AMD EPYC).", "Together these used 61 vCPU-minutes."]}}